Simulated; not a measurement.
{"formula": "YAg2In", "space_group": "Fm-3m", "property": "surface energy and work function", "of": {"face": "(1 1 1)", "termination": "half a plane of In, with Ag at 1.00 Å beneath it as cut"}, "method": {"name": "r²SCAN on a slab", "program": "dft", "known_error": "In our r²SCAN tests, work functions were 0.2 eV too low on average and up to 0.7 (37 faces of 16 crystals), and five elements' mean surface energies within 21% of measurement; compounds' are untested."}, "notes": ["The surface stress is rough: in our test on one face of a metal, it went from 0.8 to 1.9 N/m with the mesh and the thickness.", "The cut leaves half of one plane on each side, and a face that ends in a whole plane can have very different values.", "The cut breaks 19.1 Ag–In (3.01 Å), 14.3 Ag–Ag (3.48 Å), 14.3 Y–In (3.48 Å) and 9.6 Y–Ag (3.01 Å) bonds per nm², for the two new faces together.", "The slab is bare and stoichiometric. A learned potential (PET-OMat) chose its cut and starting positions, from which r²SCAN relaxed it, with its middle held. A reconstruction may have been missed, and no other thickness was tried."], "values": {"surface_energy_J_per_m2": 1.27, "work_function_eV": 4.41, "tensile_surface_stress_averaged_over_directions_N_per_m": 0.7, "outer_atoms_move_out_from_slab_middle_A": {"In": -0.27}}, "structure": {"cell": {"a": 6.952}, "sites": [["Y", "4a", 0, 0, 0], ["Ag", "8c", 0.25, 0.25, 0.25], ["In", "4b", 0.5, 0.5, 0.5]], "relaxed_in": "r²SCAN", "starting_structure": "a measured one from the Crystallography Open Database", "slab": {"atoms": 32, "thickness_A": 16.1, "surface_cell": {"a": 4.92, "b": 8.51, "gamma": 90.0}}}, "ground_state": {"method": "r²SCAN", "program": "dft", "energy_above_hull_meV_per_atom": 0, "magnetic_order": "none"}, "notes_on_the_results": {"notes": ["Another cut of this face gives 1.16 J/m², as the mean of its two sides.", "Another cut of this face gives 1.21 J/m², as the mean of its two sides."]}, "run_times": {"this_property": ["The learned potential PET-OMat, first guess at the structure, which DFT may not use (4 atoms): 11 s on 4 vCPUs (AMD EPYC).", "The learned potential PET-OMat, screening and relaxations of candidate slabs, 3 runs (at most 112 atoms): from 51 s (1 face) to 74 s (8 faces) on 16 vCPUs, summing to 2.9 min.", "r²SCAN relaxation in a fixed cell, 6 runs (cell with vacuum): from 17 s (16 atoms, 64 k-points, 4 steps) to 93 s (32 atoms, 40 k-points, 6 steps) on 16 vCPUs (AMD EPYC), summing to 4.6 min.", "r²SCAN single point, 8 runs: from 17 s (16 atoms, 121 k-points, cell with vacuum) to 82 s (32 atoms, 77 k-points, cell with vacuum) on 16 vCPUs (AMD EPYC), summing to 5.2 min.", "r²SCAN single point, 3 runs (4 atoms): from 16 s (2,299 k-points) to 27 s (2,376 k-points) on 4 vCPUs (AMD EPYC), summing to 69 s.", "Together these used 3.5 vCPU-hours.", "These runs were for 6 cuts of its faces together."]}}